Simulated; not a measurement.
{"formula": "SnGeAs2", "space_group": "Ima2", "property": "band gap", "method": {"name": "HSE06, without phonons or spin–orbit coupling, but for the values that name the coupling", "program": "dft", "known_error": "In our tests HSE06 closed several narrow gaps, of up to 0.3 eV, and an optical one of 0.75 eV. A zero can also be false where the real crystal has a lower symmetry."}, "values": {"band_gap_eV": 0.0, "band_gap_with_spin_orbit_eV": 0.0}, "structure": {"cell": {"a": 5.425, "b": 10.861, "c": 6.183}, "sites": [["Sn", "4b", 0.25, 0.1248, 0], ["Ge", "4b", 0.25, 0.6239, 0.0025], ["As", "4b", 0.25, 0.1188, 0.566], ["As", "4b", 0.25, 0.6312, 0.5959]], "relaxed_in": "r²SCAN", "starting_structure": "a calculated one from the Alexandria database"}, "ground_state": {"method": "r²SCAN", "program": "dft", "energy_above_hull_meV_per_atom": 102, "band_gap_eV": 0.0, "band_gap_with_spin_orbit_eV": 0.0, "magnetic_order": "none"}, "notes_on_the_results": {"notes": ["When HSE06 is made self-consistent with spin–orbit coupling, there is still no gap."]}, "run_times": {"this_property": ["HSE06 single point with band energies (8 atoms, 75 k-points, bands at 9 k-points): 16 s on 16 vCPUs (AMD EPYC).", "r²SCAN+SOC single point with band energies (8 atoms, 144 k-points, with a search for the band edges over many further k-points): 72 s on 16 vCPUs (Intel Xeon).", "HSE06+SOC single point with band energies (8 atoms, 75 k-points, bands at 5 k-points): 5.7 min on 32 vCPUs (Intel Xeon).", "Together these used 3.4 vCPU-hours."]}}